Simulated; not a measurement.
{"formula": "V2Te3Se", "space_group": "Pm", "property": "magnetic moments under pressure", "method": {"name": "r²SCAN+rVV10, from cells of slightly less and more volume with the shape and atoms relaxed, at 0 K", "program": "dft", "known_error": "In our tests of r²SCAN on three strongly magnetic metals, the net moment's fall with pressure was within 12% of the measured one in two of them, but three times too small in YFe₂, and in 29 crystals whose d ln m/d ln V was 1 or more, another meta-GGA found no magnetic order in half, and typically differed by a factor of two in the rest."}, "notes": ["Its molecules, chains or layers are only weakly bound to one another, so the modulus, and any slope per GPa, is rough.", "The values leave out spin–orbit coupling.", "The remaining notes are on the crystal's structure and ground state.", "Without a U, r²SCAN+rVV10 can turn an insulating sulfide or selenide with moments into a metal, as r²SCAN did GaV₄S₈ in our tests, though most such metals had no gap in HSE06 either.", "r²SCAN+rVV10 can give a metal moments that are too large, or that the real one lacks, and can choose the wrong order.", "r²SCAN's large moments on V made several metals' volumes over 5% too large in our tests."], "caution": "The crystal's structure or ground state is in some doubt; see the notes after the results.", "values": {"log_moment_slope_with_log_volume": 0.63, "hydrostatic_bulk_modulus_GPa": 34.8}, "structure": {"cell": {"a": 6.544, "b": 3.534, "c": 6.338, "beta": 90.62}, "sites": [["V", "1a", 0, 0, 0], ["V", "1b", 0.418, 0.5, 0.0116], ["Te", "1a", 0.2914, 0, 0.2983], ["Te", "1a", 0.6362, 0, 0.7754], ["Te", "1b", 0.7817, 0.5, 0.244], ["Se", "1b", 0.1281, 0.5, 0.7612]], "relaxed_in": "r²SCAN+rVV10", "starting_structure": "a calculated one from the Open Quantum Materials Database"}, "ground_state": {"method": "r²SCAN+rVV10", "program": "dft", "energy_above_hull_meV_per_atom": 80, "magnetic_order": "antiferromagnetic", "kind_of_order_is_decided_in_this_method": false}, "notes_on_the_results": {"notes": ["With 2% less and more volume (steps of 0.02 in ln V), and the shape and atoms relaxed, in the same magnetic order, the pressure changes by +0.76 and −0.63 GPa, which is a bulk modulus of 34.8 GPa. Each 1% of volume changes a by 0.18%, b by 0.17% and c by 0.65%, and the angles too.", "The integral of the spin density's size, which is 0.74 μB per atom, changes by −1.29% when squeezed and by +1.23% when stretched, so d ln m/d ln V is 0.63.", "The remaining notes are on the crystal's structure and ground state.", "The magnetic order is undecided, since the lowest states are too close to rank with confidence."]}, "run_times": {"this_property": ["r²SCAN+rVV10 relaxation in a fixed cell, 9 runs (12 atoms, 280 k-points, spin-polarised): from 30 s (3 steps) to 2.3 min (4 steps) on 16 vCPUs, summing to 11 min."]}}